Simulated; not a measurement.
{"formula": "Ta2WMo2Si3", "space_group": "Ibam", "property": "optical response and colour of a metal", "method": {"name": "r²SCAN", "program": "dft", "known_error": "In our tests on 21 metals, its reflectance near 633 nm missed the measured one by 4 percentage points in the median, but by 19 to 28 in copper, TiN and AuAl₂, and in an earlier test by 38 in VN."}, "notes": ["The spectrum is that of independent particles, without local fields or spin–orbit coupling. The free electrons' damping isn't calculated, but taken as 0.1 eV. The transitions between bands are smeared by 0.1 eV, and their lifetimes, which would smooth peaks and dips, are left out.", "A reflectance is a flat surface's at normal incidence, and the colour is that of its mirror reflection in daylight. They and ε are means over polarisations. The film is free-standing and has that mean ε, and the sunlight is AM1.5G. The sphere is far smaller than the wavelength, and a value for a range is a mean over photon energy.", "The lowest plasmon is taken as the first energy at which ε₁ rises through zero with an ε₂ under 2, or under 5 if that zero is sharp. The strongest peak of energy loss can lie far higher. Over 8 eV ε₁ often grazes zero, so the plasmon can be many eV wide, and another zero could have counted. Its energy hasn't been tested against measurement."], "values": {"unscreened_plasma_energy_of_free_electrons_eV": 2.85, "least_unscreened_plasma_energy_over_polarisations_eV": 2.4, "polarisation_of_plasmon_and_onset": "along c", "lowest_plasmon_eV": 22.12, "interband_onset_eV": null, "reflectance_percent": {"450 nm": 54, "550 nm": 54, "633 nm": 56, "650 nm": 57}, "permittivity_at_633_nm": {"ε1": 0.83, "ε2": 24}, "interband_ε2": {"0.5 eV": 69, "0.75 eV": 66, "1 eV": 61, "1.25 eV": 42, "1.5 eV": 34, "2 eV": 23, "3 eV": 17, "5 eV": 12}, "colour_CIELAB": {"L*": 79, "a*": 1, "b*": 1, "C*": 1}, "sunlight_absorbed_by_an_opaque_piece_percent": 40, "daylight_through_a_10_nm_film_percent": 19, "width_of_hyperbolic_range_eV": 0.0, "absorption_of_a_small_sphere_in_water_um2_per_um3": {"400 to 700 nm": 12, "700 to 1350 nm": 3.8}, "mean_interband_ε2_from_800_to_2500_nm": 55}, "structure": {"cell": {"a": 9.679, "b": 9.779, "c": 5.026}, "sites": [["Ta", "8j", 0.2264, 0.422, 0], ["W", "4a", 0, 0, 0.25], ["Mo", "8j", 0.0754, 0.719, 0], ["Si", "4b", 0.5, 0, 0.25], ["Si", "8j", 0.1639, 0.166, 0]], "relaxed_in": "r²SCAN", "starting_structure": "a calculated one, made by putting other elements into a structure from the Materials Project or the Crystallography Open Database and relaxing it with the learned potential PET-OMat"}, "ground_state": {"method": "r²SCAN", "program": "dft", "energy_above_hull_meV_per_atom": 25, "magnetic_order": "none"}, "notes_on_the_results": {"notes": ["The free electrons' plasma energy is 2.85 eV (2.8 along a, 2.4 along b and 3.2 along c). The plasmon is given for light polarised along c, where the crystal conducts best. That polarisation's ε₁ first rises through zero at 0.42 eV, but with an ε₂ of 66 that is too damped to count as a plasmon. The lowest zero that is sharp, or has little loss, is the plasmon at 22.12 eV.", "For light polarised along c, the ε₂ of the transitions between bands is already over 1 at 0.3 eV, the lowest energy that is looked at, so no onset is given. A clear window, in which it stays under 1 just above the plasmon, is looked for only where the plasmon lies under 5 eV.", "At 633 nm, by axis, ε is −0.11 + 25i along a, 0.12 + 24i along b and 2.5 + 23i along c. Depending on the polarisation, it reflects 57% along a, 56% along b and 54% along c, a contrast of 3 points.", "The absorption of a small sphere of it in water has no strong, clear peak between 0.5 and 5 eV, but rises to 40 μm² per μm³ by 5 eV. The sphere's plasmon needs ε₁ near −3.5 and a small ε₂.", "From 0.75 eV to 1.97 eV, ε₁ is negative for one polarisation and positive for another, and that is the widest of several such stretches. But to count as hyperbolic it has to be larger in size than ε₂ in both, and no such range is 0.05 eV wide. Within that stretch it comes nearest at 1.12 eV, where ε is −12 + 45i along a, −6.6 + 65i along b and 10 + 42i along c."]}, "run_times": {"this_property": ["r²SCAN single point with independent-particle optics (16 atoms, 288 k-points, 144-point k-mesh for the optics, 205 bands, k·p interpolation between the k-points): 41 s on 16 vCPUs (AMD EPYC)."]}}